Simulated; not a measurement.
{"formula": "SrRu2Al2B", "space_group": "P4/mmm", "property": "plasma frequency and Fermi velocity", "method": {"name": "r²SCAN", "program": "The DFT code and BoltzTraP2 26.3.1", "known_error": "In our tests on 28 metals, its plasma frequencies missed the measured ones by 13% in the median and were mostly too high, most of all in the magnets Fe and FeSn, at 1.7 and 2.6 times the measured."}, "notes": ["BoltzTraP2 interpolated the bands from 468 irreducible k-points. The sums over the Fermi surface are at 300 K, without spin–orbit coupling. The plasma frequency is Drude's, unscreened. All electrons are taken to have one mean free path λ, which isn't calculated. Correlations that make electrons heavier are left out."], "values": {"plasma_frequency_eV": 3.87, "rms_fermi_velocity_1e5_m_per_s": 5.13, "resistivity_times_mean_free_path_1e-16_ohm_m2": 17.3, "lowest_plasma_frequency_eV": 3.74, "highest_plasma_frequency_eV": 3.93, "resistivity_times_mean_free_path_along_best_axis_1e-16_ohm_m2": 16.5, "resistivity_times_mean_free_path_along_worst_axis_1e-16_ohm_m2": 19.2}, "structure": {"cell": {"a": 4.22, "c": 5.741}, "sites": [["Sr", "1a", 0, 0, 0], ["Ru", "2e", 0, 0.5, 0.5], ["Al", "2h", 0.5, 0.5, 0.2548], ["B", "1b", 0, 0, 0.5]], "relaxed_in": "r²SCAN", "starting_structure": "a calculated one from the Alexandria database"}, "ground_state": {"method": "r²SCAN", "program": "dft", "energy_above_hull_meV_per_atom": 58, "magnetic_order": "none"}, "notes_on_the_results": {"notes": ["The plasma frequency is 3.93 eV in the ab plane and 3.74 along c, with a root mean square of 3.87. On their own k-mesh, these sums have 0.37 states per eV and atom at the Fermi level.", "The resistivity times λ is 16.5 × 10⁻¹⁶ Ω m² in the ab plane and 19.2 along c, with a harmonic mean of 17.3."]}, "run_times": {"this_property": ["r²SCAN single point with band energies, 4 runs (6 atoms, 490 k-points): from 10 s (bands at 84 k-points) to 18 s (bands at 320 k-points) on 4 vCPUs (AMD EPYC), summing to 55 s.", "r²SCAN single point with band energies (6 atoms, 490 k-points, bands at 468 k-points): 7 s on 16 vCPUs (AMD EPYC).", "BoltzTraP2, band interpolation and Boltzmann transport, 3 runs (6 atoms, 3 bands): from 4 s (84 irreducible k-points) to 6 s (468 irreducible k-points) on 4 vCPUs (AMD EPYC), summing to 14 s.", "Together these used 6.5 vCPU-minutes."]}}